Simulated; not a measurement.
{"formula": "Co3PdSb8", "space_group": "P2/m", "property": "optical response and colour of a metal", "method": {"name": "r²SCAN", "program": "dft", "known_error": "In our tests on 21 metals, its reflectance near 633 nm missed the measured one by 4 percentage points in the median, but by 19 to 28 in copper, TiN and AuAl₂, and in an earlier test by 38 in VN."}, "notes": ["The spectrum is that of independent particles, without local fields or spin–orbit coupling. The free electrons' damping isn't calculated, but taken as 0.1 eV. The transitions between bands are smeared by 0.1 eV, and their lifetimes, which would smooth peaks and dips, are left out.", "A reflectance is a flat surface's at normal incidence, and the colour is that of its mirror reflection in daylight. They and ε are means over polarisations. The film is free-standing and has that mean ε, and the sunlight is AM1.5G. The sphere is far smaller than the wavelength, and a value for a range is a mean over photon energy.", "The lowest plasmon is taken as the first energy at which ε₁ rises through zero with an ε₂ under 2, or under 5 if that zero is sharp. The strongest peak of energy loss can lie far higher. Over 8 eV ε₁ often grazes zero, so the plasmon can be many eV wide, and another zero could have counted. Its energy hasn't been tested against measurement.", "The remaining notes are on the crystal's structure and ground state.", "r²SCAN puts the magnetic metals Cr, Fe and Co too low in energy beside many of their compounds, so one that has been made can seem unstable, most of all where that element is among its competing phases."], "values": {"unscreened_plasma_energy_of_free_electrons_eV": 3.46, "least_unscreened_plasma_energy_over_polarisations_eV": 2.44, "polarisation_of_plasmon_and_onset": "in the direction in which the crystal conducts best", "lowest_plasmon_eV": 17.32, "interband_onset_eV": null, "reflectance_percent": {"450 nm": 56, "550 nm": 54, "633 nm": 52, "650 nm": 52}, "permittivity_at_633_nm": {"ε1": 14, "ε2": 24}, "interband_ε2": {"0.5 eV": 12, "0.75 eV": 10, "1 eV": 18, "1.25 eV": 27, "1.5 eV": 25, "2 eV": 25, "3 eV": 27, "5 eV": 8.7}, "colour_CIELAB": {"L*": 78, "a*": -1, "b*": -2, "C*": 2}, "sunlight_absorbed_by_an_opaque_piece_percent": 46, "daylight_through_a_10_nm_film_percent": 16, "width_of_hyperbolic_range_eV": 0.15, "absorption_of_a_small_sphere_in_water_um2_per_um3": {"400 to 700 nm": 8.3, "700 to 1350 nm": 3.5}, "mean_interband_ε2_from_800_to_2500_nm": 19}, "structure": {"cell": {"a": 5.487, "b": 3.579, "c": 12.853, "beta": 90.1}, "sites": [["Co", "1a", 0, 0, 0], ["Co", "2n", 0.4989, 0.5, 0.7541], ["Pd", "1c", 0, 0, 0.5], ["Sb", "2m", 0.2084, 0, 0.6906], ["Sb", "2m", 0.2111, 0, 0.1748], ["Sb", "2n", 0.2912, 0.5, 0.9311], ["Sb", "2n", 0.3138, 0.5, 0.4224]], "relaxed_in": "r²SCAN", "starting_structure": "a calculated one, made by putting other elements into a structure from the Materials Project or the Crystallography Open Database and relaxing it with the learned potential PET-OMat"}, "ground_state": {"method": "r²SCAN", "program": "dft", "energy_above_hull_meV_per_atom": 31, "magnetic_order": "none"}, "notes_on_the_results": {"notes": ["The free electrons' plasma energy is 3.46 eV (4.6 along b, 2.9 along a and 2.4 along c). The plasmon is given for light polarised in the direction in which the crystal conducts best. That polarisation's ε₁ first rises through zero at 0.84 eV, but with an ε₂ of 13 that is too damped to count as a plasmon. The lowest zero that is sharp, or has little loss, is the plasmon at 17.32 eV.", "Up to 8 eV, the mean ε₂ of the transitions between bands has local peaks of 26 at 1.3 eV and 27 at 2.3 eV. For light polarised in the direction in which the crystal conducts best, the ε₂ of the transitions between bands is already over 1 at 0.3 eV, the lowest energy that is looked at, so no onset is given. A clear window, in which it stays under 1 just above the plasmon, is looked for only where the plasmon lies under 5 eV.", "At 633 nm, depending on the polarisation, the reflectance runs from 51 to 53%, a contrast of 2 points.", "The absorption of a small sphere of it in water has no strong, clear peak between 0.5 and 5 eV, but rises to 58 μm² per μm³ by 5 eV. The sphere's plasmon needs ε₁ near −3.5 and a small ε₂.", "From 0.56 eV to 0.71 eV the crystal is hyperbolic: ε₁ is negative for one polarisation and positive for another, and in both larger in size than ε₂. The loss matters least at 0.63 eV, where ε is −26 + 16i along b and 18 + 10i at 6° from c. Its lower end is set by the positive ε₁, and just beyond it ε is 11 + 12i at 7° from c. Its upper end is set by the negative ε₁, and just beyond it ε is −12 + 13i along b."]}, "run_times": {"this_property": ["r²SCAN single point with independent-particle optics (12 atoms, 224 k-points, 56-point k-mesh for the optics, 188 bands, k·p interpolation between the k-points): 47 s on 16 vCPUs (AMD EPYC)."]}}